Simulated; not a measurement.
{"title": "Zn(C₂H₅)₂(g) + H* → ZnC₂H₅* + C₂H₆(g), at a surface N atom on H-covered GaN(000-1)", "sort": "exchange with a surface group", "process": "epitaxy on GaN from the vapour, or its doping, pretreatment or contamination", "equation": "Zn(C₂H₅)₂(g) + H* → ZnC₂H₅* + C₂H₆(g)", "surface": "H-covered GaN(000-1): the face that ends in N. Three top atoms in four bear H. The site is a surface N atom. In the equation, * marks a group on the surface.", "molecules": ["diethylzinc"], "series": [{"series": "exchange with a surface group, as the reaction changes (crystal: GaN; face: (000-1); cover of the other sites: H; at a surface N atom, with one top atom in four uncovered)", "what_changes": "the reaction", "here": "Zn(C₂H₅)₂(g) + H* → ZnC₂H₅* + C₂H₆(g)"}, {"series": "exchange with a surface group, as the face changes (reaction: Zn(C₂H₅)₂(g) + H* → ZnC₂H₅* + C₂H₆(g); crystal: GaN; cover of the other sites: H)", "what_changes": "the face", "here": "(000-1), at a surface N atom, with one top atom in four uncovered"}, {"series": "exchange with a surface group, as the crystal changes (reaction: Zn(C₂H₅)₂(g) + H* → ZnC₂H₅* + C₂H₆(g); face: (000-1); cover of the other sites: H; at a surface N atom, with one top atom in four uncovered)", "what_changes": "the crystal", "here": "GaN"}], "method": {"slab": "The slab has 8 atomic layers, and was built at the bulk's r²SCAN+rVV10 lattice constants. Its lowest two layers are held, as is the underside's ending of H on three dangling bonds in four and NH₃ on the fourth. The top's reconstruction and cover were chosen, and weren't tested against others. For this record DFT relaxed all but the 45 held atoms of the slab's 126 (Ga₄₈N₅₁H₂₇), in a periodic cell of 11.01 by 11.01 Å at 120° (1.05 nm²) that is 30 Å high.", "dft": "Plane-wave PAW DFT in our DFT code, with a cutoff of 510 eV (around which the plane waves fade out), a 2×2 mesh of k-points shifted from Γ by 0.5 and 0.5 of a step, Gaussian smearing of 0.02 eV and a dipole correction. Each gas is one molecule in a box, at the same cutoff. Structures were converged on r²SCAN+rVV10's own forces, to 0.03 eV/Å unless a doubt says otherwise, by our optimiser, in which a learned potential only chooses the next point. Each energy is then a single point with a search for lower electronic states, magnetic ones included. The values in HSE06-D3(BJ), rev-vdW-DF2, RPBE and ωB97M-V are such single points on r²SCAN+rVV10's structures, and not those methods' own minima or saddles. RPBE has no dispersion term, so can put a state that dispersion binds, as it does a large adsorbed molecule, far too high. The values on a finer k-mesh are single points on the same structures. VASP 6.6.1 repeated r²SCAN+rVV10's single points, with its own PAW datasets and a cutoff of 600 eV.", "search": "Paths were searched with the potential PET-MAD (PET-MAD-S 1.6, learned from r²SCAN without spin), with D3(BJ) added. From 1 choice of reacting atoms it relaxed 112 poses with the bonds half made, tried to climb from 16 of them to saddles, and drove the bonds from 10 other starts, and found 26 paths, repeats included. 3 of the lowest paths were then tried in DFT. The record gives one that runs downhill from the gas if there is one, and otherwise the lowest, preferring those without side reactions. Each saddle has a negative curvature in DFT, and was followed down on both sides. A lower path, or another reaction altogether, may exist. Any barrier between the gas and the path's start wasn't searched for in DFT.", "zero_point_terms": "They are harmonic, from the vibrations of 20 atoms at and around the reacting bonds, with all the others held. Each is for r²SCAN+rVV10's own states, and needn't suit a method whose value is between others.", "warnings": "The optimiser's points go through the program's interface for dynamics, which can warn of a trajectory's energy whenever the search jumps to an unrelated structure. A real change of electronic state at a given structure shows against its single point, and is then listed as a doubt."}, "known_errors": ["This sort of step hasn't been checked against measurements. Where 17 of our saddles' energies from the gas were set against experiments, mostly for small molecules on silicon and metals, r²SCAN+rVV10 was off by 0.38 eV on average (70% of their mean size), and too low in 16. On the same structures the error was 0.30 eV (55%) in rev-vdW-DF2, 0.28 eV (51%) in RPBE.", "In 94 random steps of this kind, a second search with two to four times the tries found a path more than 0.1 eV lower, or one with no barrier, in 6, where barriers averaged 1.0 eV. Six slower ones hadn't ended, and neither search can find a mechanism that wasn't among its routes.", "On our structures, mostly of non-metals, VASP's single points repeated 133 of r²SCAN+rVV10's barriers to 0.008 eV on average (1% of their mean size), and 159 reaction energies to 0.012 eV (1%). A finer k-mesh moved such values by under 0.01 eV on average (under 1%), and by 0.17 eV at most.", "Energies are electronic ones, extrapolated to no smearing, with no zero-point, thermal or entropy terms and no spin–orbit coupling. They hold for this slab and coverage, and the slab's size wasn't varied for this case."], "reacting_bonds": {"site_and_mechanism": "the molecule's C atom bonds to the surface group's H atom, and the rest of the molecule stays on the surface", "bonds_to_form": ["C128–H125"], "bonds_to_break": ["Zn127–C128", "N5–H125"], "pairs_that_the_search_drew_together": ["Zn127–N5"]}, "outcome": "One saddle was found on the path.", "values": [{"quantity": "barrier", "definition": "The energy of the saddle less that of the path's start.", "eV": {"r²SCAN+rVV10": 1.08, "HSE06-D3(BJ)": 1.17, "rev-vdW-DF2": 1.03, "RPBE": 1.13, "ωB97M-V": 1.3, "r²SCAN+rVV10 on a finer k-mesh": 1.08, "r²SCAN+rVV10 in VASP": 1.08}, "agreement": "The slab's 4 methods with dispersion span 0.27 eV, or 25% of r²SCAN+rVV10's value.", "zero_point_term_to_add_eV": {"r²SCAN+rVV10": -0.11}}, {"quantity": "saddle's energy from the gas", "definition": "The energy of the saddle less that of the reactants apart. It's negative where the saddle lies below the gas's level.", "eV": {"r²SCAN+rVV10": -0.16, "HSE06-D3(BJ)": -0.24, "rev-vdW-DF2": 0.07, "RPBE": 1.19, "ωB97M-V": 0.0, "r²SCAN+rVV10 on a finer k-mesh": -0.16, "r²SCAN+rVV10 in VASP": -0.17}, "agreement": "The slab's 4 methods with dispersion disagree on the sign, and span 0.31 eV, or 194% of r²SCAN+rVV10's value. RPBE, without dispersion, has the opposite sign to r²SCAN+rVV10.", "zero_point_term_to_add_eV": {"r²SCAN+rVV10": -0.1}}, {"quantity": "reverse barrier", "definition": "The energy of the saddle less that of the path's end.", "eV": {"r²SCAN+rVV10": 1.05, "HSE06-D3(BJ)": 1.07, "rev-vdW-DF2": 1.04, "RPBE": 1.25, "ωB97M-V": 1.19, "r²SCAN+rVV10 on a finer k-mesh": 1.05, "r²SCAN+rVV10 in VASP": 1.05}, "agreement": "The slab's 4 methods with dispersion span 0.15 eV, or 14% of r²SCAN+rVV10's value.", "zero_point_term_to_add_eV": {"r²SCAN+rVV10": -0.13}}, {"quantity": "largest rise", "definition": "Each method's own largest rise from one state to a later one, between the reactants and the products, among the states that it calculated. In r²SCAN+rVV10 it's from the path's start to the saddle.", "eV": {"r²SCAN+rVV10": 1.08, "HSE06-D3(BJ)": 1.17, "rev-vdW-DF2": 1.03, "RPBE": 1.19, "ωB97M-V": 1.3, "r²SCAN+rVV10 on a finer k-mesh": 1.08, "r²SCAN+rVV10 in VASP": 1.08}, "agreement": "The slab's 4 methods with dispersion span 0.27 eV, or 25% of r²SCAN+rVV10's value.", "zero_point_term_to_add_eV": {"r²SCAN+rVV10": -0.11}}, {"quantity": "adsorption energy", "definition": "The energy of the path's start less that of the reactants apart. It's negative where the gas binds, before it reacts. Only places near the reacting sites were searched.", "eV": {"r²SCAN+rVV10": -1.24, "HSE06-D3(BJ)": -1.41, "rev-vdW-DF2": -0.96, "RPBE": 0.06, "ωB97M-V": -1.31, "r²SCAN+rVV10 on a finer k-mesh": -1.24, "r²SCAN+rVV10 in VASP": -1.25}, "agreement": "The slab's 4 methods with dispersion agree on the sign, and span 0.45 eV, or 36% of r²SCAN+rVV10's value. RPBE, without dispersion, has the opposite sign to r²SCAN+rVV10.", "zero_point_term_to_add_eV": {"r²SCAN+rVV10": 0.01}}, {"quantity": "reaction energy", "definition": "The energy of the products apart less that of the reactants apart. It's negative where the step releases energy. The surface after was relaxed from this path's end, and may not be in its lowest form.", "eV": {"r²SCAN+rVV10": -0.92, "HSE06-D3(BJ)": -0.97, "rev-vdW-DF2": -0.73, "RPBE": -0.26, "ωB97M-V": -0.88, "r²SCAN+rVV10 on a finer k-mesh": -0.92, "r²SCAN+rVV10 in VASP": -0.92}, "agreement": "The slab's 4 methods with dispersion agree on the sign, and span 0.24 eV, or 26% of r²SCAN+rVV10's value. RPBE, without dispersion, has the same sign as r²SCAN+rVV10.", "zero_point_term_to_add_eV": {"r²SCAN+rVV10": -0.01}}, {"quantity": "reaction energy to the lowest product found", "definition": "The same equation's energy, to the lowest product of a separate search over sites and conformers, which a learned potential proposed and DFT relaxed. No path to that product was calculated. This case's series take this value. In it N5 is bonded to Zn127, Ga18, Ga15 and Ga19; N10 is bonded to Ga22, Ga24 and Ga19; Zn127 is bonded to N5 and C135.", "eV": {"r²SCAN+rVV10": -0.97, "HSE06-D3(BJ)": -1.01, "rev-vdW-DF2": -0.84, "RPBE": -0.44, "ωB97M-V": -0.91, "r²SCAN+rVV10 on a finer k-mesh": -0.97, "r²SCAN+rVV10 in VASP": -0.97}, "agreement": "The slab's 4 methods with dispersion agree on the sign, and span 0.17 eV, or 18% of r²SCAN+rVV10's value. RPBE, without dispersion, has the same sign as r²SCAN+rVV10."}, {"quantity": "reaction energy before anything leaves", "definition": "The energy of the path's end less that of the reactants apart.", "eV": {"r²SCAN+rVV10": -1.21, "HSE06-D3(BJ)": -1.31, "rev-vdW-DF2": -0.97, "RPBE": -0.06, "ωB97M-V": -1.2, "r²SCAN+rVV10 on a finer k-mesh": -1.21, "r²SCAN+rVV10 in VASP": -1.22}, "agreement": "The slab's 4 methods with dispersion agree on the sign, and span 0.34 eV, or 28% of r²SCAN+rVV10's value. RPBE, without dispersion, has the same sign as r²SCAN+rVV10.", "zero_point_term_to_add_eV": {"r²SCAN+rVV10": 0.03}}, {"quantity": "desorption energy of what leaves", "definition": "The energy of the products apart less that of the path's end. It includes the surface's relaxation afterwards, and no barrier to it was searched for.", "eV": {"r²SCAN+rVV10": 0.29, "HSE06-D3(BJ)": 0.34, "rev-vdW-DF2": 0.25, "RPBE": -0.2, "ωB97M-V": 0.32, "r²SCAN+rVV10 on a finer k-mesh": 0.29, "r²SCAN+rVV10 in VASP": 0.3}, "agreement": "The slab's 4 methods with dispersion agree on the sign, and span 0.09 eV, or 31% of r²SCAN+rVV10's value. RPBE, without dispersion, has the opposite sign to r²SCAN+rVV10.", "zero_point_term_to_add_eV": {"r²SCAN+rVV10": -0.04}}], "rate_constants": {"about": "log₁₀ of rates in s⁻¹ over one saddle at one site, by harmonic transition-state theory. Each takes its method's energies, and r²SCAN+rVV10's quantum vibrations of the atoms that the zero-point terms cover, with those under 50 cm⁻¹ raised to that. The spread is that of the methods with dispersion. It isn't the whole error, since tunnelling, other paths, anharmonic motion and the other atoms' entropy are left out. None is given where a barrier is too low for the theory, or from a molecule that the method binds by under 3kT. They haven't been checked against measurements, and aren't rates of growth or etching.", "tables": [{"of": "From the gas over the saddle. It's for a free site and an ideal gas at 1 Torr, and holds while adsorbed molecules mostly desorb again. None is given where they would mostly fill the site.", "rates": [{"celsius": 700, "log10_per_second": {"r²SCAN+rVV10": 1.2, "HSE06-D3(BJ)": 1.6, "rev-vdW-DF2": 0.0, "RPBE": -5.8, "ωB97M-V": 0.4}, "spread_in_decades": 1.6}, {"celsius": 900, "log10_per_second": {"r²SCAN+rVV10": 1.1, "HSE06-D3(BJ)": 1.5, "rev-vdW-DF2": 0.1, "RPBE": -4.7, "ωB97M-V": 0.4}, "spread_in_decades": 1.4}, {"celsius": 1100, "log10_per_second": {"r²SCAN+rVV10": 1.1, "HSE06-D3(BJ)": 1.4, "rev-vdW-DF2": 0.2, "RPBE": -3.9, "ωB97M-V": 0.5}, "spread_in_decades": 1.2}]}, {"of": "From the path's start over the saddle. The molecule can desorb instead, so this doesn't rank gases by how readily they react.", "rates": [{"celsius": 700, "log10_per_second": {"r²SCAN+rVV10": 7.3, "HSE06-D3(BJ)": 6.8, "rev-vdW-DF2": 7.5, "RPBE": null, "ωB97M-V": 6.1}, "spread_in_decades": 1.4}, {"celsius": 900, "log10_per_second": {"r²SCAN+rVV10": 8.1, "HSE06-D3(BJ)": 7.8, "rev-vdW-DF2": 8.4, "RPBE": null, "ωB97M-V": 7.2}, "spread_in_decades": 1.2}, {"celsius": 1100, "log10_per_second": {"r²SCAN+rVV10": 8.8, "HSE06-D3(BJ)": 8.5, "rev-vdW-DF2": 9.0, "RPBE": null, "ωB97M-V": 8.0}, "spread_in_decades": 1.0}]}, {"of": "Backwards from the path's end over the saddle. The molecule can desorb instead, so this doesn't rank gases by how readily they react.", "rates": [{"celsius": 700, "log10_per_second": {"r²SCAN+rVV10": 6.5, "HSE06-D3(BJ)": 6.4, "rev-vdW-DF2": null, "RPBE": null, "ωB97M-V": 5.7}}]}]}, "states": {"about": "All of these are r²SCAN+rVV10's, unless a key names another method. An atom's number is its place in the cell, and a bonded neighbour is any atom within about 1.3 times the sum of the covalent radii, which at a saddle can be a mere contact. Energies count from the surface before the step, with any arriving gas far away. An imaginary wavenumber is from DFT's curvature along a direction that the optimiser's model gave, so its size is a lower limit. Stiff vibrations are the harmonic ones above 1300 cm⁻¹, of the atoms around the reacting bonds alone. A slab's gap and edges are those of the whole thin slab at its k-points, surface states and underside included, so they aren't the material's own. Those points omit Γ, so they can overstate even the slab's gap, and serve only to compare states. Where a molecule has no bound empty level, its LUMO is a state of its box. The dipole is the whole cell's, and is positive where its positive end is on top.", "in_order": [{"state": "the surface before the step", "is": "a minimum", "lengths_Å": {"N5–H125": 1.02}, "stiff_vibrations_per_cm": [3452], "bonded_neighbours_Å": {"N5": "H125 1.02, Ga18 1.94, Ga15 1.96, Ga19 1.96", "H125": "N5 1.02"}, "bader_charges_e": {"N5": -1.47, "H125": 0.35}, "gap_eV": {"r²SCAN+rVV10": 3.11, "HSE06-D3(BJ)": 3.84}, "band_edges_from_the_vacuum_eV": {"r²SCAN+rVV10": {"highest_filled": -4.45, "lowest_empty": -1.34}, "HSE06-D3(BJ)": {"highest_filled": -4.94, "lowest_empty": -1.1}}, "dipole_e_Å": 0.14}, {"state": "the arriving gas", "is": "a molecule of ZnC₄H₁₀", "lengths_Å": {"Zn127–C128": 1.93}, "bonded_neighbours_Å": {"Zn127": "C135 1.93, C128 1.93", "C128": "H134 1.10, H133 1.10, C129 1.53, Zn127 1.93"}, "bader_charges_e": {"Zn127": 0.78, "C128": -0.31}, "homo_lumo_gap_eV": {"r²SCAN+rVV10": 5.11, "HSE06-D3(BJ)": 5.47}}, {"state": "the path's start", "is": "a minimum", "energy_eV": -1.24, "lengths_Å": {"C128–H125": 2.58, "Zn127–C128": 2.0, "N5–H125": 1.02, "Zn127–N5": 3.69}, "bonded_neighbours_Å": {"N5": "H125 1.02, Ga18 1.93, Ga15 1.95, Ga19 1.96", "H125": "N5 1.02", "Zn127": "C135 2.00, C128 2.00, N1 2.07", "C128": "H134 1.10, H133 1.10, C129 1.54, Zn127 2.00"}, "bader_charges_e": {"N5": -1.49, "H125": 0.38, "Zn127": 0.86, "C128": -0.31, "sum over the atoms from the gas": -0.15}, "gap_eV": {"r²SCAN+rVV10": 2.72, "HSE06-D3(BJ)": 3.59}, "dipole_e_Å": -0.45, "other_bonds_since_the_reactants": "N1–Zn127 formed"}, {"state": "the saddle", "is": "a saddle", "energy_eV": -0.16, "lengths_Å": {"C128–H125": 1.37, "Zn127–C128": 2.29, "N5–H125": 1.39, "Zn127–N5": 3.2}, "angles_deg": {"Zn127–C128–H125": 71, "N5–H125–C128": 164}, "imaginary_wavenumber_per_cm": 1273, "bonded_neighbours_Å": {"N5": "Ga18 1.89, Ga15 1.90, Ga19 1.92", "H125": "C128 1.37", "Zn127": "N1 1.94, C135 1.97, C128 2.29", "C128": "H133 1.10, H134 1.10, H125 1.37, C129 1.53, Zn127 2.29"}, "bader_charges_e": {"N5": -1.6, "H125": 0.35, "Zn127": 0.93, "C128": -0.34}, "gap_eV": {"r²SCAN+rVV10": 3.03, "HSE06-D3(BJ)": 3.83}, "dipole_e_Å": -0.12, "other_bonds_since_the_reactants": "N1–Zn127 formed"}, {"state": "the path's end", "is": "a minimum", "energy_eV": -1.21, "lengths_Å": {"C128–H125": 1.09, "Zn127–C128": 3.84, "N5–H125": 3.08, "Zn127–N5": 2.18}, "bonded_neighbours_Å": {"N5": "Ga18 1.91, Ga15 1.91, Ga19 1.94, Zn127 2.18", "H125": "C128 1.09", "Zn127": "C135 1.95, N1 2.03, N5 2.18", "C128": "H134 1.09, H125 1.09, H133 1.09, C129 1.52"}, "bader_charges_e": {"N5": -1.64, "H125": -0.03, "Zn127": 0.93, "C128": 0.04}, "gap_eV": {"r²SCAN+rVV10": 3.02, "HSE06-D3(BJ)": 3.84}, "dipole_e_Å": -0.09, "other_bonds_since_the_reactants": "N1–Zn127 formed"}, {"state": "the surface after the step", "is": "a minimum", "lengths_Å": {"Zn127–N5": 2.17}, "bonded_neighbours_Å": {"N5": "Ga18 1.91, Ga15 1.91, Ga19 1.94, Zn127 2.17", "Zn127": "C135 1.95, N1 2.03, N5 2.17"}, "bader_charges_e": {"N5": -1.65, "Zn127": 0.93}, "gap_eV": {"r²SCAN+rVV10": 2.98, "HSE06-D3(BJ)": 3.78}, "band_edges_from_the_vacuum_eV": {"r²SCAN+rVV10": {"highest_filled": -4.75, "lowest_empty": -1.77}, "HSE06-D3(BJ)": {"highest_filled": -5.28, "lowest_empty": -1.5}}, "dipole_e_Å": -0.12, "other_bonds_since_the_reactants": "N1–Zn127 formed"}, {"state": "the leaving gas", "is": "a molecule of C₂H₆", "lengths_Å": {"C128–H125": 1.09}, "bonded_neighbours_Å": {"H125": "C128 1.09", "C128": "H134 1.09, H133 1.09, H125 1.09, C129 1.52"}, "bader_charges_e": {"H125": -0.02, "C128": 0.06}, "homo_lumo_gap_eV": {"r²SCAN+rVV10": 8.37, "HSE06-D3(BJ)": 8.78}}]}, "structures": {"about": "Positions in Å of the reacting groups and the atoms that hold them, with the vacuum along +z. The slab is periodic in its plane, so two bonded atoms may be printed a cell apart. The minima and saddles are r²SCAN+rVV10's.", "the path's start": "N1 1.83 0.01 16.69; N5 1.84 3.18 16.63; Ga15 0.93 1.55 16.04; Ga18 3.67 3.18 16.01; Ga19 0.95 4.83 16.06; H125 1.84 3.16 17.65; Zn127 1.92 0.16 18.75; C128 0.96 1.70 19.59; C129 1.95 2.54 20.42; H130 1.47 3.36 20.96; H131 2.46 1.92 21.16; H132 2.73 2.99 19.80; H133 0.40 2.38 18.92; H134 0.20 1.29 20.27; C135 3.15 -1.14 19.65; C136 4.52 -0.51 19.97; H137 5.20 -1.19 20.50; H138 5.05 -0.17 19.07; H139 4.41 0.38 20.60; H140 2.69 -1.43 20.60; H141 3.30 -2.08 19.11", "the saddle": "N1 1.83 0.05 16.69; N5 1.83 3.14 16.68; Ga15 0.94 1.61 15.97; Ga18 3.61 3.18 16.04; Ga19 0.99 4.77 16.12; H125 1.65 2.64 17.97; Zn127 2.26 0.55 18.52; C128 1.25 2.46 19.27; C129 2.19 3.40 20.02; H130 1.76 3.81 20.94; H131 3.12 2.90 20.30; H132 2.45 4.25 19.38; H133 0.30 2.97 19.06; H134 0.96 1.63 19.93; C135 3.45 -0.06 19.97; C136 4.93 0.35 19.88; H137 5.51 0.00 20.74; H138 5.42 -0.06 18.99; H139 5.06 1.44 19.83; H140 3.03 0.33 20.91; H141 3.39 -1.15 20.05", "the path's end": "N1 1.84 0.11 16.71; N5 1.83 3.07 16.72; Ga15 0.90 1.62 15.90; Ga18 3.61 3.18 16.04; Ga19 1.00 4.73 16.17; H125 0.04 2.93 19.22; Zn127 2.17 1.47 18.17; C128 -0.59 3.52 19.90; C129 0.07 4.85 20.21; H130 -0.57 5.48 20.82; H131 1.00 4.70 20.76; H132 0.34 5.40 19.30; H133 -1.57 3.64 19.42; H134 -0.75 2.93 20.80; C135 2.86 1.88 19.95; C136 3.66 3.19 19.95; H137 3.94 3.51 20.95; H138 4.60 3.09 19.38; H139 3.09 4.00 19.48; H140 2.00 1.98 20.63; H141 3.46 1.06 20.35"}, "run_times": ["relaxations with the learned potential PET-MAD and D3(BJ) (126 atoms): 21 s on 8 vCPUs (Intel Xeon).", "search for the step's paths with the learned potential PET-MAD and D3(BJ), 2 runs (141 atoms): 1,564 to 1,920 s each on 16 vCPUs (AMD EPYC, Intel Xeon).", "r²SCAN+rVV10 relaxation in our DFT code, with the learned potential PET-MAD choosing the steps, 9 runs (126 to 141 atoms): 56 to 244 s each on 16 vCPUs (AMD EPYC, Intel Xeon).", "r²SCAN+rVV10 single point in our DFT code, with a search for lower electronic states, 12 runs (126 to 141 atoms): 106 to 554 s each on 16 vCPUs (AMD EPYC, Intel Xeon).", "r²SCAN+rVV10 relaxation of a molecule in our DFT code, with the learned potential PET-MAD choosing the steps, 2 runs (8 to 15 atoms): 31 to 60 s each on 8 vCPUs (AMD EPYC, Intel Xeon).", "r²SCAN+rVV10 single point of a molecule in our DFT code, with a search for lower electronic states, 4 runs (8 to 15 atoms): 25 to 69 s each on 8 vCPUs (AMD EPYC, Intel Xeon).", "r²SCAN+rVV10 search for saddles and their ends in our DFT code, with the learned potential PET-MAD choosing the steps (141 atoms): 1,772 s on 16 vCPUs (Intel Xeon).", "search for the lowest product with the learned potential PET-MAD and D3(BJ), 2 runs (141 atoms): 366 to 467 s each on 16 vCPUs (AMD EPYC).", "rev-vdW-DF2 single point of a molecule in our DFT code, with a search for lower electronic states, 2 runs (8 to 15 atoms): 15 to 20 s each on 8 vCPUs (AMD EPYC).", "RPBE single point of a molecule in our DFT code, with a search for lower electronic states, 2 runs (8 to 15 atoms): 10 to 28 s each on 8 vCPUs (AMD EPYC, Intel Xeon).", "HSE06-D3(BJ) single point of a molecule in our DFT code, with a search for lower electronic states, 2 runs (8 to 15 atoms): 30 to 54 s each on 8 vCPUs (AMD EPYC, Intel Xeon).", "ωB97M-V single point of a molecule in our DFT code, with a search for lower electronic states, 2 runs (8 to 15 atoms): 63 to 111 s each on 8 vCPUs (AMD EPYC, Intel Xeon).", "rev-vdW-DF2 single point in our DFT code, with a search for lower electronic states, 2 runs (126 to 133 atoms): 94 to 99 s each on 16 vCPUs (AMD EPYC).", "RPBE single point in our DFT code, with a search for lower electronic states, 2 runs (126 to 133 atoms): 74 to 81 s each on 16 vCPUs (AMD EPYC).", "HSE06-D3(BJ) single point in our DFT code, with a search for lower electronic states (126 atoms): 20 s on one H200.", "ωB97M-V single point in our DFT code, with a search for lower electronic states (126 atoms): 58 s on one H200.", "r²SCAN+rVV10 single point in our DFT code, with a search for lower electronic states, 2 runs (126 to 133 atoms): 416 to 423 s each on 32 vCPUs (Intel Xeon).", "rev-vdW-DF2 single points on 4 structures in our DFT code, with a search for lower electronic states (141 atoms): 1,933 s on 16 vCPUs (Intel Xeon).", "RPBE single points on 4 structures in our DFT code, with a search for lower electronic states (141 atoms): 439 s on 16 vCPUs (Intel Xeon).", "HSE06-D3(BJ) single points on 4 structures in our DFT code, with a search for lower electronic states (141 atoms): 99 s on one H100.", "ωB97M-V single points on 4 structures in our DFT code, with a search for lower electronic states (141 atoms): 282 s on one H100.", "r²SCAN+rVV10 single points on 4 structures in our DFT code, with a search for lower electronic states (141 atoms): 1,727 s on 32 vCPUs (AMD EPYC).", "r²SCAN+rVV10 force constants by finite differences in our DFT code, 5 runs (126 to 141 atoms): 426 to 2,900 s each on 16 vCPUs (AMD EPYC, Intel Xeon).", "r²SCAN+rVV10 force constants by finite differences in our DFT code, 2 runs (8 to 15 atoms): 115 to 598 s each on 8 vCPUs (AMD EPYC, Intel Xeon).", "HSE06-D3(BJ) single point in our DFT code, with a search for lower electronic states (133 atoms): 26 s on one H100.", "ωB97M-V single point in our DFT code, with a search for lower electronic states (133 atoms): 80 s on one H100."]}